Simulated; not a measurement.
{"what": "The least recoil energy that knocks Cl off a surface, as in sputtering and in the ion step of plasma atomic layer etching", "surface": "bare Ge(100), with buckled dimers (p(2×2)), then modified (added HCl: 1 in the cell, or 0.8 per nm²)", "kick": "It's given to the Cl atom, along the outward normal.", "series": "Other records change the material, its ending, the modifier, its coverage, the kicked atoms or the angle.", "method": "Born–Oppenheimer molecular dynamics in plane-wave PAW DFT, with r²SCAN in VASP, a cutoff of 400 eV and no dipole correction. It has a shifted 2×2 mesh, Gaussian smearing of 0.08 eV, whose free energy it follows, and the PAW files Cl, Ge and H.", "search": "The kicked atoms are given one common velocity, and the rest start still, at 0 K. Velocity Verlet moves them on VASP's forces, with no thermostat and a time step that keeps each move under about 0.1 Å. As bonds stretch, the electrons are solved again from spin-polarised starts, and a lower state is taken. A trial near the threshold then goes back to about where that state became the lower. The energy that it still gains is added to the outward motion of the kicked atoms and their ligands. A trial ends once the leading atom has turned back, or has come clear, with whatever it carries, by 2.5 Å more than the covalent radii's sum and at least 4 Å, or by 0.8 Å less once it's over the whole slab and pulled by under 0.2 eV/Å. One that does neither in 1.6 ps or 700 steps, or that nears the slab's next image, counts as not leaving. One that is clear counts as leaving if it has energy to spare. That is its kinetic energy along the normal, less the binding that remains and the numerical drift of the total energy, of which a hot molecule, or one with atoms that weren't kicked, is charged only its rise's share. The binding comes from the slab and the fragment calculated apart, each neutral and as it stands. Kicks are tried until one that takes it off and one that doesn't lie within 6%. That assumes that a stronger kick never does less, which can fail where the atom runs into others or can take them with it. Where that seemed likely, a weaker kick was tried too.", "limits": "This is one site and one direction, and counts only the first flight. What leaves is taken to be neutral, and the electrons stay in their lowest state that was found. Their total spin is free to change, which a real flight may be too quick for, and would then cost more. There are no vibrations, which would spread the threshold, and no spin–orbit coupling, which would lower it for a heavy open-shell atom. It isn't the ion energy at which sputtering begins, since an ion passes on only part of its energy, and that has to be turned outwards.", "check_against_measurements": "Three thresholds in r²SCAN were checked against electron-beam damage. A threshold's largest part is the energy to free an atom, which was checked by 24 elements' cohesive energies, without zero-point or spin–orbit terms. In r²SCAN those are a mean of 0.36 eV (6%) off, and the differences between elements 0.51 eV (25%), of which 94% have the right sign. The three thresholds meet the marks that were set beforehand, but those differences miss theirs, of 20%, so a comparison between elemental solids is rough. Its bonds to other elements weren't checked.", "slab": "ClGe₅₆H₁₇, over 128 Å². The slab was cut from the bulk crystal, with 7 atomic layers and an H-capped back. The lowest 2 layers and their H are held. Of the surface before its modification: The p(2×2) buckling stands in for the real face's closely related c(4×2). The modified layer is the lowest, in r²SCAN+rVV10 in our DFT code, of those that learned potentials proposed after 4,843 trial structures. A plasma leaves a layer that is less ordered, and often thicker. Its lattice is r²SCAN+rVV10's, from our DFT code. Its free atoms were relaxed in r²SCAN in VASP, to a largest force of 0.03 eV/Å.", "threshold_in_r²SCAN": {"eV": 3.93, "between_eV": [3.802, 4.011], "found": "where the spare energy vanishes, by interpolation", "the_Cl_leaves_just_above_it_as": "Cl", "ratio_to_the_frozen_removal_energy": 1.08}, "the_kicked_atoms": {"about": "In r²SCAN, before the kick. Bonds are judged by distance, up to 1.25 times the covalent radii's sum, but none is counted between a compound's cations, and only one for an H on a non-metal. Bader's charges scatter by about 0.1 e between like atoms, and divide a bond between the host's own atoms unreliably.", "kicked_mass_Da": 35.5, "depth_of_the_Cl_under_the_highest_atom_Å": 0.0, "bonds_to_the_rest_Å": {"Cl–Ge": [2.2]}, "Bader_charges_e": {"the_kicked_Cl": -0.55, "mean_of_the_atoms_that_hold_it": {"Ge": 0.45}}, "the_slab's_gap_on_these_k_points_eV": 0.6}, "frozen_removal_energy": {"about": "The energy to take the kicked atoms far away with every atom frozen, theirs and the slab's, as single points on the r²SCAN structure. The slab and the free atoms are each neutral, and each the lowest that a few starting spins led to. The other methods start from r²SCAN's electronic states, and only rVV10 has long-range dispersion. Nothing relaxes, so it's more than a desorption energy.", "eV": {"r²SCAN": 3.64, "r²SCAN+rVV10": 3.72, "PBEsol": 3.89, "RPBE": 3.43, "HSE06": 3.66}, "the_methods": "agree that it costs energy", "spread_eV": 0.46, "spread_%_of_r²SCAN's": 12.7, "moments_in_r²SCAN_μB": {"free Cl": 1, "the slab that is left": 1.0}}, "trials_in_r²SCAN": [{"kick_eV": 3.802, "outcome": "Cl comes clear, but would fall back", "after_fs": 117, "steps_calculated": 54, "highest_rise_Å": 2.87, "kinetic_energy_along_the_normal_eV": 0.37, "binding_that_remains_eV": 0.52, "spare_eV": -0.15, "gained_by_changes_of_spin_state_eV": 0.02, "drift_of_the_total_energy_%_of_the_kick": 0.1}, {"kick_eV": 4.011, "outcome": "Cl leaves", "after_fs": 101, "steps_calculated": 47, "highest_rise_Å": 2.84, "kinetic_energy_along_the_normal_eV": 0.62, "binding_that_remains_eV": 0.51, "spare_eV": 0.1, "gained_by_changes_of_spin_state_eV": 0.01, "drift_of_the_total_energy_%_of_the_kick": 0.2}, {"kick_eV": 5.399, "outcome": "Cl leaves", "after_fs": 69, "steps_calculated": 34, "highest_rise_Å": 2.84, "kinetic_energy_along_the_normal_eV": 2.11, "binding_that_remains_eV": 0.49, "spare_eV": 1.6, "gained_by_changes_of_spin_state_eV": 0.01, "drift_of_the_total_energy_%_of_the_kick": 0.2}], "the_slowest_flight_that_left": {"about": "In r²SCAN, after the kick of 4.011 eV. The rise, the kinetic energy and the pull are along the normal, for the centre of mass of the kicked atoms with any ligands that hung on them, less any that have broken away. Their moment is that within the PAW spheres, which hold only part of it.", "columns": ["fs", "rise_Å", "kinetic_energy_eV", "the_cell's_potential_energy_eV", "pull_back_eV_per_Å", "moment_μB"], "rows": [[13.13, 0.58, 3.11, 0.89, 2.1, 0.0], [24.12, 1.0, 2.27, 1.67, 1.84, 0.0], [41.72, 1.55, 1.4, 2.45, 1.31, 0.0], [61.52, 2.04, 0.93, 2.91, 0.68, 0.35], [83.52, 2.5, 0.71, 3.15, 0.33, 0.4]], "hardest_pull_eV_per_Å": 2.1, "at_a_rise_of_Å": 0.58, "as_Cl_comes_clear": {"angle_from_the_normal_deg": 16, "kinetic_energy_of_its_sideways_motion_eV": 0.05, "kinetic_energy_of_the_slab_eV": 0.12, "largest_move_of_an_atom_of_the_slab_Å": 0.37}}, "least_energy_of_a_particle_that_could_give_the_kick": {"about": "By the kinematics of one elastic head-on collision, from the r²SCAN threshold. They hold only for one direct hit from behind the atom, as by an electron that has crossed a thin foil, and aren't thresholds for a plasma's ions.", "an_ion_eV": {"He": 10.8, "Ne": 4.25, "Ar": 3.94, "Kr": 4.7, "Xe": 5.86}, "an_electron_keV": 59.9}, "tests_of_the_method": {"The frozen removal energy in r²SCAN on a Γ-centred 3×3 mesh": {"eV": 3.64, "difference_eV": 0.0, "difference_%": 0.0}}, "structure": {"about": "In Å, with atoms counted from 0.", "cell": [[11.313, 0.0, 0.0], [0.0, 11.313, 0.0], [0.0, 0.0, 25.2]], "symbols": ["Ge", "Ge", "Ge", "Ge", "Ge", "Ge", "Ge", "Ge", "Ge", "Ge", "Ge", "Ge", "Ge", "Ge", "Ge", "Ge", "H", "H", "H", "H", "H", "H", "H", "H", "H", "H", "H", "H", "H", "H", "H", "H", "Ge", "Ge", "Ge", "Ge", "Ge", "Ge", "Ge", "Ge", "Ge", "Ge", "Ge", "Ge", "Ge", "Ge", "Ge", "Ge", "Ge", "Ge", "Ge", "Ge", "Ge", "Ge", "Ge", "Ge", "Ge", "Ge", "Ge", "Ge", "Ge", "Ge", "Ge", "Ge", "Ge", "Ge", "Ge", "Ge", "Ge", "Ge", "Ge", "Ge", "Cl", "H"], "positions": [[8.485, 5.657, 2.938], [0.0, 8.485, 2.938], [8.485, 0.0, 2.938], [0.0, 2.828, 2.938], [2.828, 5.657, 2.938], [5.657, 8.485, 2.938], [2.828, 0.0, 2.938], [5.657, 2.828, 2.938], [9.899, 4.243, 4.352], [1.414, 7.071, 4.352], [9.899, 9.899, 4.352], [1.414, 1.414, 4.352], [4.243, 4.243, 4.352], [7.071, 7.071, 4.352], [4.243, 9.899, 4.352], [7.071, 1.414, 4.352], [7.63, 4.815, 2.007], [9.34, 6.498, 2.007], [0.842, 9.34, 2.007], [10.472, 7.63, 2.007], [7.648, 10.459, 2.0], [9.322, 0.855, 2.0], [10.459, 1.992, 2.0], [0.855, 3.665, 2.0], [1.992, 4.802, 2.0], [3.665, 6.511, 2.0], [4.802, 7.648, 2.0], [6.511, 9.322, 2.0], [1.974, 10.472, 2.007], [3.683, 0.842, 2.007], [4.815, 1.974, 2.007], [6.498, 3.683, 2.007], [0.015, 5.645, 5.759], [2.874, 8.44, 5.765], [11.308, 0.006, 5.767], [2.79, 2.867, 5.757], [5.64, 5.673, 5.762], [8.446, 8.523, 5.757], [5.669, 11.298, 5.759], [8.521, 2.792, 5.757], [1.409, 4.268, 7.259], [4.259, 7.054, 7.279], [1.441, 9.873, 7.097], [4.229, 1.431, 7.079], [7.086, 4.228, 7.079], [9.883, 7.085, 7.079], [7.045, 9.904, 7.259], [9.913, 1.401, 7.256], [2.832, 5.646, 8.746], [5.667, 8.481, 8.746], [2.831, 0.011, 8.484], [5.622, 2.858, 8.456], [8.456, 5.692, 8.456], [11.303, 8.484, 8.484], [8.495, -0.019, 8.705], [0.019, 2.818, 8.705], [4.248, 4.097, 10.069], [7.216, 7.065, 10.07], [4.081, 9.854, 10.085], [7.005, 1.473, 10.002], [9.839, 4.307, 10.003], [1.458, 7.232, 10.084], [9.864, 9.751, 10.088], [1.562, 1.449, 10.088], [6.105, 5.208, 11.239], [8.868, 8.072, 11.704], [4.873, 0.697, 10.893], [7.88, 3.431, 11.215], [10.615, 6.439, 10.893], [2.384, 8.928, 11.708], [0.69, 10.622, 10.872], [3.24, 2.446, 11.704], [8.462, 2.849, 13.253], [5.822, 5.491, 12.732]], "held_atoms": [0, 1, 2, 3, 4, 5, 6, 7, 8, 9, 10, 11, 12, 13, 14, 15, 16, 17, 18, 19, 20, 21, 22, 23, 24, 25, 26, 27, 28, 29, 30, 31], "kicked_atoms": [72], "direction_of_the_kick": [0, 0, 1], "moves_of_over_0.2_Å_by_the_end_of_the_trial_at_4.011_eV": {"Ge 67": [0.05, -0.05, 0.36], "Cl 72": [-0.29, 0.29, 2.83]}}, "run_times": ["r²SCAN relaxation in VASP (74 atoms): 481 s on 32 vCPUs (AMD EPYC).", "single point in VASP (r²SCAN), 7 runs (73 to 74 atoms): 168 to 919 s each on 32 vCPUs (AMD EPYC, Intel Xeon).", "single points of a free atom or molecule in VASP, in several spin states (r²SCAN) (1 atoms): 31 s on 16 vCPUs (AMD EPYC).", "a leg of a r²SCAN trajectory in VASP, 5 runs (74 atoms): 1,360 to 5,503 s each on 32 vCPUs (AMD EPYC, Intel Xeon).", "single points in VASP (r²SCAN, r²SCAN+rVV10, PBEsol, RPBE), 2 runs (73 to 74 atoms): 137 to 266 s each on 32 vCPUs (AMD EPYC, Intel Xeon).", "single points of a free atom or molecule in VASP, in several spin states (r²SCAN, r²SCAN+rVV10, PBEsol, RPBE) (1 atoms): 41 s on 16 vCPUs (AMD EPYC).", "r²SCAN single point in VASP, with Bader's charges by critic2 (74 atoms): 112 s on 32 vCPUs (AMD EPYC).", "single points in VASP (r²SCAN, HSE06), 2 runs (73 to 74 atoms): 917 to 1,317 s each on 32 vCPUs (AMD EPYC).", "single points of a free atom or molecule in VASP, in several spin states (r²SCAN, HSE06) (1 atoms): 42 s on 16 vCPUs (Intel Xeon)."]}